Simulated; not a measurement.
{"formula": "LiGa4I5", "space_group": "I4", "property": "orbital make-up of the electronic states", "method": {"name": "r²SCAN+rVV10, with Löwdin's projections of the states", "program": "our DFT code", "known_error": "In our tests on 61 crystals, our DFT code and VASP agreed within 0.05 eV on a centre and 1 point on a share nine times in ten, but another choice of orbitals often changes a share by 10 to 60% of itself, and typically moves a centre by 0.1 eV, or by 0.3 for an early metal's d and 0.7 for a metal's p."}, "notes": ["Our DFT code projects the states on free atoms' orbitals, made orthogonal by Löwdin's method, and our own script averages over energy, so counts and shares are approximate.", "A shell's centre is the mean energy of the middle 80% of its filled states, over all its element's atoms, and its marks are the means around their 10% and 90% points. Its count includes its share of the bonds, so a formally empty shell has one too.", "Energies are from the valence-band top, and states are counted down to −17 eV. A shell may have gaps between its marks, so its centre is a mean and needn't be a level. Weight in a distant band can pull a mark far out, and the centre too.", "The shares of the highest filled and the lowest empty state are means over any states that are degenerate with them. Those within 0.3 eV can differ, since a flatter band nearby can outweigh that state.", "The rest of the states lies in shells that aren't named, such as most elements' outer s, or in no orbital, as between the atoms. Most metals' empty p shells aren't projected on, so their neighbours' counts and shares take in part of that weight.", "These states are calculated without spin–orbit coupling, which would split I 5p.", "The remaining notes are on the crystal's structure and ground state.", "The gap of a halide in r²SCAN+rVV10 is typically 25 to 35% too narrow, by our tests."], "structure": {"cell": {"a": 10.118, "c": 6.456}, "sites": [["Li", "2a", 0, 0, 0], ["Ga", "8c", 0.1001, 0.3, 0.5341], ["I", "2a", 0, 0, 0.5398], ["I", "8c", 0.099, 0.2795, 0.0349]], "relaxed_in": "r²SCAN+rVV10", "starting_structure": "a calculated one from the Alexandria database"}, "values": {"filled_shells": {"Ga 4s": {"electrons_per_atom": 1.9, "centre_eV": -3.88, "lower_mark_eV": -5.8, "upper_mark_eV": -0.6}, "Ga 4p": {"electrons_per_atom": 1.1, "centre_eV": null, "lower_mark_eV": null, "upper_mark_eV": -1.4}, "I 5p": {"electrons_per_atom": 5.2, "centre_eV": -2.65, "lower_mark_eV": -4.8, "upper_mark_eV": -1.1}}, "shares_within_0.3_eV_of_the_valence_band_top_percent": {"I 5p": 52, "Ga 4s": 40, "Ga 4p": 6, "the rest": 2}, "shares_within_0.3_eV_of_the_conduction_band_bottom_percent": {"Ga 4p": 78, "I 5p": 5, "Ga 4s": 1, "the rest": 17}, "shares_of_the_highest_filled_state_percent": {"I 5p": 51, "Ga 4s": 42, "Ga 4p": 4, "the rest": 2}, "shares_of_the_lowest_empty_state_percent": {"Ga 4p": 79, "I 5p": 3, "the rest": 18}}, "ground_state": {"method": "r²SCAN+rVV10", "program": "our DFT code", "energy_above_hull_meV_per_atom": 109, "magnetic_order": "none"}, "notes_on_the_results": {"notes": ["Part of Ga 4p lies far down, among the s bands, which pull its lower mark down to −12.8 eV, and can pull its centre too, which comes out at −4.23 eV, so neither is given as a value."]}, "run_times": {"this_property": ["Our DFT code, r²SCAN+rVV10 single point with density of states (10 atoms, 5×5×5 k-mesh, 10×10×10 k-mesh for the density of states): 85 s on 16 vCPUs (Intel Xeon)."]}}